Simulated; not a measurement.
{"formula": "YCu6Ga6", "space_group": "Immm", "property": "plasma frequency and Fermi velocity", "method": {"name": "r²SCAN", "program": "The DFT code and BoltzTraP2 26.3.1", "known_error": "In our tests on 28 metals, its plasma frequencies missed the measured ones by 13% in the median and were mostly too high, most of all in the magnets Fe and FeSn, at 1.7 and 2.6 times the measured."}, "notes": ["BoltzTraP2 interpolated the bands from 3357 irreducible k-points. The sums over the Fermi surface are at 300 K, without spin–orbit coupling. The plasma frequency is Drude's, unscreened. All electrons are taken to have one mean free path λ, which isn't calculated. Correlations that make electrons heavier are left out."], "structure": {"cell": {"a": 5.117, "b": 8.429, "c": 8.622}, "sites": [["Y", "2a", 0, 0, 0], ["Cu", "4h", 0, 0.2664, 0.5], ["Cu", "8k", 0.25, 0.25, 0.25], ["Ga", "4g", 0, 0.3474, 0], ["Ga", "4i", 0, 0, 0.3482], ["Ga", "4j", 0.5, 0, 0.1957]], "relaxed_in": "r²SCAN", "starting_structure": "a calculated one from the Alexandria database"}, "values": {"plasma_frequency_eV": 5.56, "rms_fermi_velocity_1e5_m_per_s": 8.9, "resistivity_times_mean_free_path_1e-16_ohm_m2": 14.5, "lowest_plasma_frequency_eV": 5.16, "highest_plasma_frequency_eV": 6.19, "resistivity_times_mean_free_path_along_best_axis_1e-16_ohm_m2": 11.6, "resistivity_times_mean_free_path_along_worst_axis_1e-16_ohm_m2": 17.0}, "ground_state": {"method": "r²SCAN", "program": "dft", "energy_above_hull_meV_per_atom": 0, "magnetic_order": "none"}, "notes_on_the_results": {"notes": ["The plasma frequency is 6.19 eV along a, 5.28 along b and 5.16 along c, with a root mean square of 5.56. On their own k-mesh, these sums have 0.21 states per eV and atom at the Fermi level.", "The resistivity times λ is 11.6 × 10⁻¹⁶ Ω m² along a, 16.4 along c and 17.0 along b, with a harmonic mean of 14.5."]}, "run_times": {"this_property": ["r²SCAN single point with band energies, 13 runs (13 atoms, 256 k-points): from 10 s (bands at 72 k-points) to 41 s (bands at 320 k-points) on 16 vCPUs (AMD EPYC), summing to 6.1 min.", "BoltzTraP2, band interpolation and Boltzmann transport, 4 runs (13 atoms, 6 bands): from 9 s (72 irreducible k-points) to 18 s (1,245 irreducible k-points) on 4 vCPUs (AMD EPYC), summing to 46 s.", "BoltzTraP2, band interpolation and Boltzmann transport (13 atoms, 6 bands, 3,357 irreducible k-points): 40 s on 32 vCPUs (Intel Xeon).", "Together these used 2.0 vCPU-hours."]}}